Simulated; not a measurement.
{"formula": "Sr2CuO2Cl2", "space_group": "I4/mmm", "property": "band gap and magnetic moments under pressure", "method": {"name": "r²SCAN, from cells of slightly less and more volume with the shape and atoms relaxed, at 0 K", "program": "dft", "known_error": "In our tests of r²SCAN on nine mostly stiff crystals without moments, the gap's dE/d ln V was on average 1.0 eV from the measured one and its dE/dP 7 meV per GPa, though a soft crystal's error per GPa can be many times that, and those tests say nothing of a magnet's slopes."}, "notes": ["The remaining notes are on the crystal's structure and ground state.", "r²SCAN can choose the wrong magnetic order, or give one to a crystal that really has none."], "caution": "Some of these results are doubtful; see the notes after them.", "structure": {"cell": {"a": 3.959, "c": 15.792}, "sites": [["Sr", "4e", 0, 0, 0.3933], ["Cu", "2a", 0, 0, 0], ["O", "4c", 0, 0.5, 0], ["Cl", "4e", 0, 0, 0.1822]], "relaxed_in": "r²SCAN", "starting_structure": "a measured one from the Crystallography Open Database"}, "values": {"gap_slope_with_pressure_meV_per_GPa": 3.8, "gap_slope_with_log_volume_eV": -0.2, "least_direct_gap_slope_with_log_volume_eV": -0.08, "log_moment_slope_with_log_volume": 0.08, "hydrostatic_bulk_modulus_GPa": 52.4}, "ground_state": {"method": "r²SCAN", "program": "dft", "energy_above_hull_meV_per_atom": 0, "band_gap_eV": 0.58, "magnetic_order": "antiferromagnetic"}, "notes_on_the_results": {"notes": ["With 2% less and more volume (steps of 0.02 in ln V), and the shape and atoms relaxed, in the same magnetic order, the pressure changes by +1.18 and −0.91 GPa, which is a bulk modulus of 52.4 GPa. Each 1% of volume changes a by 0.12% and c by 0.75%.", "The r²SCAN gap changes by +5 meV when squeezed and by −3 meV when stretched, so dE/d ln V is −0.20 eV and dE/dP is 3.8 meV per GPa.", "The least direct gap changes by 0 meV when squeezed and by −4 meV when stretched, so its dE/d ln V is −0.08 eV and its dE/dP is 1.6 meV per GPa. The two sides differ, so that slope is rough.", "The integral of the spin density's size, which is 0.10 μB per atom, changes by −0.16% when squeezed and by +0.16% when stretched, so d ln m/d ln V is 0.08.", "A slope of under 1 eV in the volume is within the method's error, so even its sign is unsure.", "The remaining notes are on the crystal's structure and ground state.", "Without a U, the gap in r²SCAN of a compound with moments on an open d shell can be several times too narrow."]}, "run_times": {"this_property": ["r²SCAN relaxation in a fixed cell, 8 runs (14 atoms, 200 k-points, spin-polarised): from 18 s (2 steps) to 28 s (3 steps) on 16 vCPUs (AMD EPYC), summing to 3.0 min.", "r²SCAN single point with band energies, 3 runs (14 atoms, 200 k-points, bands at 38 k-points, spin-polarised): 13 to 19 s each on 16 vCPUs (AMD EPYC), summing to 47 s.", "Together these used 60 vCPU-minutes."]}}